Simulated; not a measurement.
{"formula": "DyPt2Si2", "space_group": "P4/nmm", "property": "optical response and colour of a metal", "method": {"name": "r²SCAN", "program": "our DFT code", "known_error": "In our tests on 21 metals, its reflectance near 633 nm missed the measured one by 4 percentage points in the median, but by 19 to 28 in copper, TiN and AuAl₂, and in an earlier test by 38 in VN."}, "notes": ["The spectrum is that of independent particles, without local fields or spin–orbit coupling. The free electrons' damping isn't calculated, but taken as 0.1 eV. The transitions between bands are smeared by 0.1 eV, and their lifetimes, which would smooth peaks and dips, are left out.", "A reflectance is a flat surface's at normal incidence, and the colour is that of its mirror reflection in daylight. They and ε are means over polarisations. The film is free-standing and has that mean ε, and the sunlight is AM1.5G. The sphere is far smaller than the wavelength, and a value for a range is a mean over photon energy. The dip is the lowest clear local minimum from 390 to 750 nm, and its place is only rough.", "The 4f electrons of Dy are held in the core, so every transition from or to them is missing.", "The lowest plasmon is taken as the first energy at which ε₁ rises through zero with an ε₂ under 2, or under 5 if that zero is sharp. The strongest peak of energy loss can lie far higher. Over 8 eV ε₁ often grazes zero, so the plasmon can be many eV wide, and another zero could have counted. Its energy hasn't been tested against measurement.", "The remaining notes are on the crystal's structure and ground state.", "Dy is calculated as trivalent, with its 4f electrons held in the core, so their moment and levels are left out. Its PAW file is pslibrary's, regenerated with an added f projector that was set by agreement with VASP.", "The ground state's values with spin–orbit coupling are our DFT code's without it, plus the changes that VASP finds in r²SCAN, since our DFT code can't add it with our PAW files that hold 4f electrons in the core."], "structure": {"origin_choice": 2, "cell": {"a": 4.164, "c": 9.848}, "sites": [["Dy", "2c", 0.25, 0.25, 0.253], ["Pt", "2a", 0.75, 0.25, 0], ["Pt", "2c", 0.25, 0.25, 0.6245], ["Si", "2b", 0.75, 0.25, 0.5], ["Si", "2c", 0.25, 0.25, 0.866]], "relaxed_in": "r²SCAN", "starting_structure": "a calculated one from the Materials Project"}, "values": {"unscreened_plasma_energy_of_free_electrons_eV": 5.09, "least_unscreened_plasma_energy_over_polarisations_eV": 4.04, "polarisation_of_plasmon_and_onset": "across c", "lowest_plasmon_eV": 18.74, "interband_onset_eV": null, "reflectance_percent": {"450 nm": 35, "550 nm": 42, "633 nm": 47, "650 nm": 49}, "permittivity_at_633_nm": {"ε1": -2.4, "ε2": 11}, "dip_in_reflectance": {"wavelength_nm": 460, "reflectance_percent": 35}, "interband_ε2": {"0.5 eV": 42, "0.75 eV": 22, "1 eV": 18, "1.25 eV": 19, "1.5 eV": 17, "2 eV": 10, "3 eV": 10, "5 eV": 8.9}, "plasmonic_quality_−ε1/ε2_at_633_nm": 0.22, "colour_CIELAB": {"L*": 71, "a*": 0, "b*": 7, "C*": 7}, "sunlight_absorbed_by_an_opaque_piece_percent": 44, "daylight_through_a_10_nm_film_percent": 40, "width_of_hyperbolic_range_eV": 0.0, "absorption_of_a_small_sphere_in_water_um2_per_um3": {"400 to 700 nm": 20, "700 to 1350 nm": 7.8}, "mean_interband_ε2_from_800_to_2500_nm": 22}, "ground_state": {"method": "r²SCAN", "program": "our DFT code", "energy_above_hull_meV_per_atom": 0, "magnetic_order_without_4f_moments": "none"}, "notes_on_the_results": {"notes": ["The free electrons' plasma energy is 5.09 eV (5.5 across c and 4.0 along c). The plasmon is given for light polarised across c, where the crystal conducts best. That polarisation's ε₁ first rises through zero at 1.98 eV, but with an ε₂ of 8.8 that is too damped to count as a plasmon. The lowest zero that is sharp, or has little loss, is the plasmon at 18.74 eV.", "For light polarised across c, the ε₂ of the transitions between bands is already over 1 at 0.3 eV, the lowest energy that is looked at, so no onset is given. A clear window, in which it stays under 1 just above the plasmon, is looked for only where the plasmon lies under 5 eV.", "At 633 nm, by axis, ε is −0.38 + 8.9i across c and −6.3 + 15i along c. Depending on the polarisation, it reflects 41% across c and 59% along c, a contrast of 18 points.", "Between 0.5 and 5 eV, a small sphere of it in water absorbs with its most prominent peak at 2.57 eV, where its cross-section for each volume is 24 μm² per μm³ and ε is 0.90 + 8.1i for the polarisation that absorbs most. By 5 eV that cross-section has risen further, to 48. The sphere's plasmon needs ε₁ near −3.5 and a small ε₂.", "From 5.49 eV to 6.32 eV, ε₁ is negative for one polarisation and positive for another, and that is the widest of several such stretches. But to count as hyperbolic it has to be larger in size than ε₂ in both, and no such range is 0.05 eV wide. Within that stretch it comes nearest at 5.68 eV, where ε is 1.2 + 7.1i across c and −1.1 + 8.4i along c."]}, "run_times": {"this_property": ["Our DFT code, r²SCAN single point with independent-particle optics (10 atoms, 384 k-points, 81 empty bands): 17 min on 4 vCPUs (AMD EPYC)."]}}